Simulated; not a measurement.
{"formula": "Gd2Ge2O7", "space_group": "C2/m", "property": "electronic permittivity and Born charges", "method": {"name": "HSE06 perturbation theory, with the ions held, on the structure from r²SCAN, in its magnetic order", "program": "dft", "known_error": "In our tests of HSE06 on 15 magnetic insulators, beside four in which it gave no value or didn't finish, the electronic permittivity was typically 6% from the measured one, and no crystal's mean error was much over 10%, except in two compounds of Eu, whose values were 20 and 51% too high."}, "notes": ["The indices and the reflectance, at normal incidence, hold well below the gap and above the vibrations, and the polarisability is by Clausius and Mossotti's relation. A single permittivity is a mean over directions, and the single index and the reflectance follow from the mean electronic permittivity. The principal indices are listed lowest first, and the birefringence is their spread.", "Tensors have x along a and y in the plane of a and b, and a Born tensor is that of the atom at its site's listed position, with a row for each direction of the field. An element's sites are numbered in the structure's order.", "The structure's stability wasn't tested in HSE06.", "The remaining notes are on the crystal's structure and ground state.", "The gap in r²SCAN is typically 20 to 30% too narrow, by our tests.", "r²SCAN can choose the wrong magnetic order, or give one to a crystal that really has none."], "caution": "The crystal's structure or ground state is in some doubt; see the notes after the results.", "structure": {"cell": {"a": 7.114, "b": 9.245, "c": 4.968, "beta": 101.85}, "sites": [["Gd", "4g", 0, 0.3043, 0], ["Ge", "4i", 0.2268, 0, 0.4124], ["O", "2c", 0, 0, 0.5], ["O", "4i", 0.3937, 0, 0.7232], ["O", "8j", 0.2405, 0.1559, 0.2171]], "relaxed_in": "r²SCAN", "starting_structure": "a calculated one from the Alexandria database"}, "values": {"electronic_permittivity": 3.21, "refractive_index": 1.79, "principal_refractive_indices": [1.763, 1.793, 1.817], "birefringence": 0.053, "reflectance_below_the_gap": 0.08, "electronic_polarisability_Å3_per_formula_unit": 16.2, "electronic_permittivity_tensor": [[3.29, 0, 0.04], [0, 3.21, 0], [0.04, 0, 3.12]], "born_charges_e": [{"site": "Gd", "mean": 3.84, "tensor": [[4.14, 0, 0.15], [0, 3.95, 0], [0.18, 0, 3.42]]}, {"site": "Ge", "mean": 3.58, "tensor": [[3.79, 0, -0.08], [0, 3.3, 0], [-0.11, 0, 3.63]]}, {"site": "O1", "mean": -2.08, "tensor": [[-3.55, 0, 0.63], [0, -1.24, 0], [0.6, 0, -1.44]]}, {"site": "O2", "mean": -2.15, "tensor": [[-1.7, 0, -0.69], [0, -2.15, 0], [-0.58, 0, -2.61]]}, {"site": "O3", "mean": -2.11, "tensor": [[-2.23, 0.12, 0.15], [0.26, -2.24, 0.81], [0.11, 0.76, -1.86]]}]}, "measured": ["Measured on Gd2Ge2O7 (phase not stated): refractive index 1.922."], "ground_state": {"method": "r²SCAN", "program": "dft", "energy_above_hull_meV_per_atom": 18, "magnetic_order": "antiferromagnetic"}, "notes_on_the_results": {"notes": ["The remaining notes are on the crystal's structure and ground state.", "The crystal lies 18 meV per atom above another structure of this formula, one from OQMD in space group P4_12_12.", "Another structure of this formula, a measured one (COD 1528084) in space group P1, lies 11 meV per atom below the crystal."]}, "run_times": {"this_property": ["HSE06 single point (11 atoms, 16 k-points, spin-polarised): 26 s on 16 vCPUs (AMD EPYC).", "HSE06 DFPT permittivity and Born charges with their ground state (11 atoms, 16 k-points, 96-point k-mesh for the field's response in a reduced basis, 128-point k-mesh for the sum of the electric susceptibility, 12-point k-mesh for the exact exchange in that response, spin-polarised): 19 min on 32 vCPUs (AMD EPYC).", "Together these used 10 vCPU-hours."]}}